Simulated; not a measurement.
{"formula": "Tl2SeO3", "space_group": "C2/m", "property": "spin–orbit splittings at the band edges", "method": {"name": "r²SCAN with spin–orbit coupling", "program": "dft", "known_error": "In our tests on 11 semiconductors with no atom heavier than tellurium, r²SCAN's split-off energies were typically 5% under the measured ones (in Carrier and Wei, arXiv:cond-mat/0403409), while its gaps are usually too narrow, and its spin splittings have had only one test against measurement (Sakano et al., arXiv:1205.3005)."}, "notes": ["The bands, and so the gap, were made self-consistent with spin–orbit coupling, with no atom moved.", "The crystal has an inversion, which with time reversal keeps every level twofold, so no band's spins are split.", "Coordinates of k are in the reciprocal axes of the conventional cell.", "The remaining notes are on the crystal's structure and ground state.", "The gap in r²SCAN+rVV10 is typically 20 to 30% too narrow, by our tests.", "With spin–orbit coupling a gap in r²SCAN+rVV10 is usually too narrow, so it needn't be nearer the real one than the gap without."], "structure": {"cell": {"a": 12.02, "b": 5.84, "c": 7.246, "beta": 107.17}, "sites": [["Tl", "4i", 0.0236, 0, 0.2321], ["Tl", "4i", 0.3561, 0, 0.1821], ["Se", "4i", 0.294, 0, 0.6746], ["O", "4i", 0.1484, 0, 0.5704], ["O", "8j", 0.1855, 0.2749, 0.1675]], "relaxed_in": "r²SCAN+rVV10", "starting_structure": "a calculated one from the Alexandria database"}, "values": {"r²SCAN_gap_without_the_coupling_eV": 2.65, "r²SCAN_gap_with_the_coupling_eV": 2.51, "valence_top_at": "Γ", "conduction_bottom_at": "near k = (0.98, 0.15, 0)", "valence_spin_splitting_meV": 0, "valence_spin_splitting_coefficient_α_eV_Å": 0, "conduction_spin_splitting_meV": 0, "conduction_spin_splitting_coefficient_α_eV_Å": 0}, "ground_state": {"method": "r²SCAN+rVV10", "program": "dft", "energy_above_hull_meV_per_atom": 14, "magnetic_order": "none"}, "notes_on_the_results": {"notes": ["Without the coupling, neither edge is a threefold level that lies clear of the other bands, so no split-off energy is given.", "The remaining notes are on the crystal's structure and ground state.", "The crystal's relaxation began in space group P-1 with 12 atoms in the primitive cell, and ended within 0.03 Å of the higher symmetry of space group C2/m.", "The crystal lies 14 meV per atom above another structure of this formula, one from OQMD in space group P2_1/c."]}, "run_times": {"this_property": ["r²SCAN single point (12 atoms, 48 k-points): 17 s on 4 vCPUs (Intel Xeon).", "r²SCAN single point (12 atoms, 180 k-points): 7 s on 16 vCPUs (AMD EPYC).", "r²SCAN single point with band energies, 2 runs (12 atoms, 48 k-points): 5 s (bands at 52 k-points) and 12 s (bands at 143 k-points) on 16 vCPUs (Intel Xeon).", "r²SCAN single point with band energies (12 atoms, 48 k-points, bands at 45 k-points): 30 s on 4 vCPUs (Intel Xeon).", "r²SCAN+SOC single point with band energies (12 atoms, 48 k-points, with a search for the band edges over many further k-points): 14 s on 16 vCPUs (Intel Xeon).", "Together these used 13 vCPU-minutes."]}}